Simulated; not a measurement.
{"formula": "BaPdScTe3", "space_group": "P2_1/m", "property": "orbital make-up of the electronic states", "method": {"name": "r²SCAN+rVV10, with Löwdin's projections of the states", "program": "our DFT code", "known_error": "In our tests on 61 crystals, our DFT code and VASP agreed within 0.05 eV on a centre and 1 point on a share nine times in ten, but another choice of orbitals often changes a share by 10 to 60% of itself, and typically moves a centre by 0.1 eV, or by 0.3 for an early metal's d and 0.7 for a metal's p."}, "notes": ["Our DFT code projects the states on free atoms' orbitals, made orthogonal by Löwdin's method, and our own script averages over energy, so counts and shares are approximate.", "A shell's centre is the mean energy of the middle 80% of its filled states, over all its element's atoms, and its marks are the means around their 10% and 90% points. Its count includes its share of the bonds, so a formally empty shell has one too.", "Energies are from the Fermi level, and states are counted down to −12 eV, or −17 for Ba 5p, Sc 3d, Te 5s and Te 5p. A shell may have gaps between its marks, so its centre is a mean and needn't be a level. Weight in a distant band can pull a mark far out, and the centre too.", "Densities of states are of both spins, and are converged to about 5%, except beside narrow peaks and in dips. Those at the Fermi level are averaged over about 0.1 eV, so beside a steep edge they take in its tail.", "The rest of the states lies in shells that aren't named, such as most elements' outer s, or in no orbital, as between the atoms. Most metals' empty p shells aren't projected on, so their neighbours' counts and shares take in part of that weight.", "The empty d shell of Ba is projected on for the shares, and not for the counts.", "The d shells of Ba and Sc are wide enough to take in part of the neighbours' states, so their weight in the filled states and at the Fermi level can be too high.", "These states are calculated without spin–orbit coupling, which would split Ba 5p and Te 5p."], "values": {"filled_shells": {"Ba 5p": {"electrons_per_atom": 6.0, "centre_eV": -13.53, "lower_mark_eV": -13.7, "upper_mark_eV": -12.7}, "Pd 4d": {"electrons_per_atom": 9.4, "centre_eV": -2.6, "lower_mark_eV": -4.4, "upper_mark_eV": -0.8}, "Sc 3d": {"electrons_per_atom": 1.7, "centre_eV": -2.31, "lower_mark_eV": null, "upper_mark_eV": -0.8}, "Te 5s": {"electrons_per_atom": 1.8, "centre_eV": -11.0, "lower_mark_eV": -11.9, "upper_mark_eV": -9.2}, "Te 5p": {"electrons_per_atom": 4.8, "centre_eV": -2.61, "lower_mark_eV": -4.4, "upper_mark_eV": -0.8}}, "states_at_the_fermi_level_per_eV_per_atom": 0.31, "mean_states_per_eV_per_atom_in_ranges_from_the_fermi_level": {"−1.5 to 0 eV": 0.64, "−0.3 to 0 eV": 0.48, "0 to 0.3 eV": 0.32, "0 to 1.5 eV": 0.18}, "shares_at_the_fermi_level_percent": {"Te 5p": 49, "Pd 4d": 34, "Sc 3d": 6, "Ba 5d": 5, "Te 5s": 1, "the rest": 5}, "states_at_the_fermi_level_per_eV_per_atom_of_its_element": {"Ba 5d": 0.097, "Pd 4d": 0.64, "Sc 3d": 0.12, "Te 5s": 0.005, "Te 5p": 0.31}}, "structure": {"cell": {"a": 8.861, "b": 4.348, "c": 9.843, "beta": 105.82}, "sites": [["Ba", "2e", 0.1967, 0.25, 0.2551], ["Pd", "2e", 0.082, 0.25, 0.5826], ["Sc", "2e", 0.6798, 0.25, 0.1522], ["Te", "2e", 0.1107, 0.25, 0.8758], ["Te", "2e", 0.5462, 0.25, 0.841], ["Te", "2e", 0.7654, 0.25, 0.4576]], "relaxed_in": "r²SCAN+rVV10", "starting_structure": "a calculated one from the Alexandria database"}, "ground_state": {"method": "r²SCAN+rVV10", "program": "our DFT code", "energy_above_hull_meV_per_atom": 58, "magnetic_order": "none"}, "notes_on_the_results": {"notes": ["Part of Sc 3d lies far down, among the s bands, which pull its lower mark down to −6.8 eV, so that isn't given as a value.", "Within 1.5 eV of the Fermi level the density of states, per eV and atom and averaged over about 0.1 eV, is highest (0.78) at −1.40 eV. Within 1.5 eV of the Fermi level it is lowest (0.085) at +0.55 eV."]}, "run_times": {"this_property": ["Our DFT code, r²SCAN+rVV10 single point with density of states, 2 runs (12 atoms, 128 k-points, 840-point k-mesh for the density of states): 56 to 69 s each on 16 vCPUs (AMD EPYC).", "Of these, the runs added for the analysis of the shells (methods run: r²SCAN+rVV10) used 15 vCPU-minutes.", "Of these, the runs added for the analysis of the Fermi level (methods run: r²SCAN+rVV10) used 18 vCPU-minutes.", "A calculation may also rest on runs that weren't added for it."]}}